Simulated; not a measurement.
{"formula": "HoCd2", "space_group": "P6/mmm", "property": "relaxed structure and formation energy", "method": {"name": "r²SCAN", "program": "our DFT code", "known_error": "On compounds of trivalent lanthanides with 4f in the core in our tests, it missed measured volumes by 1.5% and five formation enthalpies by 0.1 eV per atom on average. Its competing phases and elements may have used one too. Put on one zero, their energies agreed within 0.13 meV per atom in nine of ten, but about one magnetic run in fifty ended in another state."}, "notes": ["A learned potential took the relaxation's first steps, and DFT finished it. No distortion of lower symmetry was looked for, except any that an order of spins or orbitals brings, so the crystal may be unstable against one.", "The hull is built from a list of measured and predicted phases of these elements, in the same method. Most of those were relaxed by a learned potential and then loosely by DFT, which in a few left the potential's cell as it was.", "The states at the Fermi level are averaged over about 0.1 eV.", "The formation energy is relative to hcp Ho (taken without spin, though weak 5d moments would lower it by about 20 meV per atom) and hcp Cd.", "The relaxed crystal is itself among the listed phases, one from the Materials Project.", "Ho is calculated as trivalent, with its 4f electrons held in the core, so their moment and levels are left out. Its PAW file is pslibrary's, regenerated with an added f projector that was set by agreement with VASP.", "Holding 4f in the core leaves false steps in formation energy from one lanthanide to the next. The energy above the hull mostly cancels these steps. A frozen 4f shell overstates the lanthanides' contraction. In our r²SCAN tests against measured cells, insulators' volumes were typically 2% too large with Pr or Nd and 1 to 2% too small with Dy to Tm, against 0.5% too large with Y, La or Lu."], "caution": "Some of these results are doubtful; see the notes after them.", "structure": {"cell": {"a": 4.887, "c": 3.447}, "sites": [["Ho", "1a", 0, 0, 0], ["Cd", "2d", "1/3", "2/3", 0.5]], "relaxed_in": "r²SCAN", "before_relaxation": {"source": "a calculated one from the Materials Project", "space_group": "P6/mmm", "cell": {"a": 4.889, "c": 3.464}, "sites": [["Ho", "1a", 0, 0, 0], ["Cd", "2d", "1/3", "2/3", 0.5]]}}, "values": {"formation_energy_eV_per_atom": -0.368, "energy_above_hull_meV_per_atom": 0, "band_gap_eV": 0.0, "states_at_fermi_level_per_eV_per_atom": 0.64, "unenhanced_sommerfeld_coefficient_mJ_per_K2_per_mol_of_atoms": 1.5, "density_g_per_cm3": 9.08, "volume_Å3_per_atom": 23.77, "magnetic_order_without_4f_moments": "none", "dimensions_of_bonding": 3, "is_polar": false, "nearest_neighbours_Å": {"Cd–Cd": 2.82, "Ho–Cd": 3.31}, "neighbours": {"Ho": "12 Cd at 3.31 Å and 2 Ho at 3.45 Å", "Cd": "5 Cd (3 at 2.82 and 2 at 3.45 Å) and 6 Ho at 3.31 Å"}, "lowest_mixture_of_other_formulas": [{"formula": "HoCd3", "space_group": "Cmcm", "share_of_atoms": 0.667, "formation_energy_eV_per_atom": -0.318, "structure_is_from": "the Materials Project"}, {"formula": "HoCd", "space_group": "Pm-3m", "share_of_atoms": 0.333, "formation_energy_eV_per_atom": -0.384, "structure_is_from": "the Materials Project"}], "energy_above_that_mixture_meV_per_atom": -27}, "notes_on_the_results": {"notes": ["Learned potentials relaxed some other structures of this formula and put them higher, and DFT didn't calculate them, so one may still be lower.", "No lower state came from starting with parallel or opposed spins."]}, "run_times": {"relaxation_and_ground_state": ["The learned potential PET-OMat, first guess at the structure, which DFT may not use (3 atoms): 7 s on 4 vCPUs (Intel Xeon).", "Our DFT code, r²SCAN single point, 10 runs: from 5 s (3 atoms, 640 k-points, light settings) to 19 s (6 atoms, 320 k-points, spin-polarised, light settings) on 4 vCPUs (AMD EPYC), summing to 85 s.", "Our DFT code, r²SCAN relaxation (3 atoms, 704 k-points, 5 steps): 9 s on 4 vCPUs (AMD EPYC).", "Our DFT code, r²SCAN relaxation (3 atoms, 3,724 k-points, 7 steps): 8 s on 16 vCPUs (AMD EPYC).", "Our DFT code, r²SCAN single point with band energies (3 atoms, 768 k-points, bands at 258 k-points): 9 s on 4 vCPUs (AMD EPYC).", "Together these used 9.5 vCPU-minutes."]}}